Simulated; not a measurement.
{"formula": "MgRhCuZn", "space_group": "F-43m", "property": "optical response and colour of a metal", "method": {"name": "r²SCAN", "program": "dft", "known_error": "In our tests on 21 metals, its reflectance near 633 nm missed the measured one by 4 percentage points in the median, but by 19 to 28 in copper, TiN and AuAl₂, and in an earlier test by 38 in VN."}, "notes": ["The spectrum is that of independent particles, without local fields or spin–orbit coupling. The free electrons' damping isn't calculated, but taken as 0.1 eV. The transitions between bands are smeared by 0.1 eV, and their lifetimes, which would smooth peaks and dips, are left out.", "A reflectance is a flat surface's at normal incidence, and the colour is that of its mirror reflection in daylight. They and ε are means over polarisations. The film is free-standing and has that mean ε, and the sunlight is AM1.5G. The sphere is far smaller than the wavelength, and a value for a range is a mean over photon energy.", "r²SCAN puts the filled d bands of Cu too high, so any transitions from them begin too low, in a true metal by some tenths of an eV.", "The lowest plasmon is taken as the first energy at which ε₁ rises through zero with an ε₂ under 2, or under 5 if that zero is sharp. The strongest peak of energy loss can lie far higher. Over 8 eV ε₁ often grazes zero, so the plasmon can be many eV wide, and another zero could have counted. Its energy hasn't been tested against measurement."], "values": {"unscreened_plasma_energy_of_free_electrons_eV": 6.78, "lowest_plasmon_eV": 13.4, "interband_onset_eV": null, "reflectance_percent": {"450 nm": 48, "550 nm": 58, "633 nm": 64, "650 nm": 65}, "permittivity_at_633_nm": {"ε1": -8.9, "ε2": 12}, "interband_ε2": {"0.5 eV": 47, "0.75 eV": 30, "1 eV": 8.9, "1.25 eV": 8.1, "1.5 eV": 11, "2 eV": 11, "3 eV": 8.1, "5 eV": 5.3}, "plasmonic_quality_−ε1/ε2_at_633_nm": 0.73, "colour_CIELAB": {"L*": 80, "a*": 3, "b*": 10, "C*": 11}, "sunlight_absorbed_by_an_opaque_piece_percent": 32, "daylight_through_a_10_nm_film_percent": 38, "absorption_of_a_small_sphere_in_water_um2_per_um3": {"400 to 700 nm": 26, "700 to 1350 nm": 5.6}, "mean_interband_ε2_from_800_to_2500_nm": 19}, "structure": {"cell": {"a": 6.029}, "sites": [["Mg", "4a", 0, 0, 0], ["Rh", "4c", 0.25, 0.25, 0.25], ["Cu", "4d", 0.75, 0.75, 0.75], ["Zn", "4b", 0.5, 0.5, 0.5]], "relaxed_in": "r²SCAN", "starting_structure": "a calculated one from the Open Quantum Materials Database"}, "ground_state": {"method": "r²SCAN", "program": "dft", "energy_above_hull_meV_per_atom": 42, "magnetic_order": "none"}, "notes_on_the_results": {"notes": ["The mean ε₁ first rises through zero at 3.55 eV, but with an ε₂ of 7.3 that is too damped to count as a plasmon. The lowest zero that is sharp, or has little loss, is the plasmon at 13.40 eV.", "Up to 8 eV, the mean ε₂ of the transitions between bands has local peaks of 14 at 1.8 eV, 9.2 at 4.0 eV and 5.7 at 7.4 eV. It is already over 1 at 0.3 eV, the lowest energy that is looked at, so no onset is given. A clear window, in which it stays under 1 just above the plasmon, is looked for only where the plasmon lies under 5 eV.", "The absorption of a small sphere of it in water has no strong, clear peak between 0.5 and 5 eV, but rises to 88 μm² per μm³ by 5 eV. The sphere's plasmon needs ε₁ near −3.5 and a small ε₂."]}, "run_times": {"this_property": ["r²SCAN single point with independent-particle optics (4 atoms, 10×10×10 k-mesh, 54 bands, k·p interpolation between the k-points): 23 s on 4 vCPUs (AMD EPYC)."]}}